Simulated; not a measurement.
{"formula": "Y2Pt3AgGe4", "space_group": "P-4m2", "property": "relaxed structure and formation energy", "method": {"name": "r²SCAN", "program": "our DFT code", "known_error": "On alloys and other crystals with few anions or none in our tests, it missed measured formation enthalpies by 0.05 eV per atom and volumes by 1.5% on average. Its competing phases and elements may have used any of our builds. Put on one zero, their energies agreed within 0.13 meV per atom in nine of ten, but about one magnetic run in fifty ended in another state."}, "notes": ["A learned potential took the relaxation's first steps, and DFT finished it. No distortion of lower symmetry was looked for, except any that an order of spins or orbitals brings, so the crystal may be unstable against one.", "The values with spin–orbit coupling rest on a further run, with no atom moved. All the others leave it out. In our tests on six compounds, our DFT code and VASP differed by 0.01 eV per atom on average in the coupling's effect on the formation energy.", "The hull is built from a list of measured and predicted phases of these elements, in the same method. Most of those were relaxed by a learned potential and then loosely by DFT, which in a few left the potential's cell as it was.", "In our tests the cohesive energies of 22 transition metals missed by 0.4 eV per atom on average, and a compound carries its elements' errors in proportion.", "The states at the Fermi level are averaged over about 0.1 eV.", "A label such as Pt1 counts that element's sites, in the structure's order.", "The formation energy is relative to hcp Y (ferromagnetic in r²SCAN, unlike the real metal; the moments lower that metal by about 40 meV per Y atom), fcc Pt, fcc Ag and diamond Ge.", "Our list of phases has no other structure of this formula, so none was compared."], "structure": {"cell": {"a": 4.274, "c": 10.251}, "sites": [["Y", "2g", 0, 0.5, 0.2512], ["Pt", "1a", 0, 0, 0], ["Pt", "2g", 0, 0.5, 0.6244], ["Ag", "1b", 0.5, 0.5, 0], ["Ge", "1c", 0.5, 0.5, 0.5], ["Ge", "1d", 0, 0, 0.5], ["Ge", "2g", 0, 0.5, 0.8605]], "relaxed_in": "r²SCAN", "before_relaxation": {"source": "a calculated one from the Alexandria database", "space_group": "P-4m2", "cell": {"a": 4.292, "c": 10.397}, "sites": [["Y", "2g", 0, 0.5, 0.2471], ["Pt", "1a", 0, 0, 0], ["Pt", "2g", 0, 0.5, 0.6265], ["Ag", "1b", 0.5, 0.5, 0], ["Ge", "1c", 0.5, 0.5, 0.5], ["Ge", "1d", 0, 0, 0.5], ["Ge", "2g", 0, 0.5, 0.8603]]}}, "values": {"formation_energy_eV_per_atom": -0.806, "energy_above_hull_meV_per_atom": 44, "cohesive_energy_eV_per_atom": 5.17, "band_gap_eV": 0.0, "states_at_fermi_level_per_eV_per_atom": 0.43, "unenhanced_sommerfeld_coefficient_mJ_per_K2_per_mol_of_atoms": 1.01, "density_g_per_cm3": 10.3, "volume_Å3_per_atom": 18.73, "magnetic_order": "none", "formation_energy_with_spin_orbit_eV_per_atom": -0.795, "band_gap_with_spin_orbit_eV": 0.0, "states_at_fermi_level_with_spin_orbit_per_eV_per_atom": 0.43, "dimensions_of_bonding": 3, "is_polar": false, "nearest_neighbours_Å": {"Pt–Ge": 2.42, "Ag–Ge": 2.57, "Y–Ge": 3.23}, "neighbours": {"Y": "8 Ge (4 at 3.23 and 4 at 3.33 Å), 6 Pt (4 at 3.28 and 2 at 3.35 Å) and 2 Ag at 3.35 Å", "Pt1": "4 Ge at 2.57 Å, 4 Ag at 3.02 Å and 4 Y at 3.35 Å", "Pt2": "5 Ge (1 at 2.42 and 4 at 2.49 Å) and 4 Y at 3.28 Å", "Ag": "4 Ge at 2.57 Å, 4 Pt at 3.02 Å and 4 Y at 3.35 Å", "Ge1 and Ge2": "4 Pt at 2.49 Å, 4 Ge at 3.02 Å and 4 Y at 3.33 Å", "Ge3": "3 Pt (1 at 2.42 and 2 at 2.57 Å), 2 Ag at 2.57 Å and 4 Y at 3.23 Å"}, "shortest_distances_of_other_pairs_Å": {"Pt–Pt": 3.95}, "lowest_mixture_of_other_formulas": [{"formula": "Y3Pt4Ge6", "space_group": "P2_1/m", "share_of_atoms": 0.65, "formation_energy_eV_per_atom": -0.942, "structure_is_from": "the Materials Project"}, {"formula": "YPt2Ge2", "space_group": "P2_1/c", "share_of_atoms": 0.25, "formation_energy_eV_per_atom": -0.951, "structure_is_by_analogy": true}, {"formula": "Ag", "share_of_atoms": 0.1}], "energy_above_that_mixture_meV_per_atom": 44}, "notes_on_the_results": {"notes": ["No lower state came from starting with parallel spins."]}, "run_times": {"relaxation_and_ground_state": ["The learned potential PET-MAD, first guess at the structure, which DFT may not use (10 atoms): 10 s on 4 vCPUs (Intel Xeon).", "Our DFT code, r²SCAN single point, 5 runs (10 atoms): from 9 s (192 k-points, light settings) to 20 s (486 k-points) on 4 vCPUs (AMD EPYC), summing to 78 s.", "Our DFT code, r²SCAN relaxation (10 atoms, 196 k-points, 6 steps): 28 s on 4 vCPUs (AMD EPYC).", "Our DFT code, r²SCAN single point with band energies (10 atoms, 256 k-points, bands at 126 k-points): 12 s on 16 vCPUs (AMD EPYC).", "Our DFT code, r²SCAN single point with density of states (10 atoms, 147 k-points, 1,176-point k-mesh for the density of states): 27 s on 4 vCPUs (AMD EPYC).", "Our DFT code, r²SCAN+SOC single point with density of states (10 atoms, 147 k-points, 1,176-point k-mesh for the density of states): 50 s on 16 vCPUs (AMD EPYC).", "Together these used 26 vCPU-minutes."]}}